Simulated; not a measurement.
{"material": "amorphous Sn₅₆Si₃₀Al₁₄ oxide", "nominal_atomic_percent": {"Al": 4.78, "O": 65.87, "Si": 10.24, "Sn": 19.11}, "how_its_cells_were_made": "The learned potential PET-MAD-S 1.6 cooled 6 melts of about 99 atoms (starting temperature 3600 to 4200 K) at 79 to 93 K/ps, with its pressure corrected to DFT's, to 45% of their starting temperature, and then to 300 K in a few ps. VASP, in r²SCAN+rVV10 without spin, then relaxed each glass's atoms and volume at 0 K. Springs kept the hot anions from pairing. So fast a quench leaves more disorder than a real glass has, and the composition may really crystallise or unmix.", "cell": "Number 3 of 6. One cell's values scatter about the glass's.", "atoms_in_the_cell": {"Al": 4, "O": 66, "Si": 11, "Sn": 19}, "structure": {"method": "A learned potential's quench, last relaxed in r²SCAN+rVV10 by our DFT code.", "cubic_cell_side_angstrom": 10.908, "positions_angstrom": {"Al": [[10.39, 6.79, 10.35], [5.04, 3.32, 9.44], [6.95, 1.66, 7.76], [4.76, 6.27, 10.24]], "O": [[10.39, 10.45, 7.99], [10.64, 1.81, 9.74], [4.72, 9.26, 7.86], [8.27, 7.26, 5.5], [0.08, 1.22, 6.18], [5.96, 3.03, 7.91], [9.69, 8.19, 3.24], [7.27, 3.44, 4.54], [3.69, 7.67, 1.58], [8.69, 7.26, 9.46], [8.8, 6.09, 2.17], [10.3, 7.31, 7.14], [1.89, 3.69, 5.5], [5.51, 5.09, 9.22], [1.47, 8.57, 2.66], [5.56, 8.03, 10.05], [6.08, 9.29, 5.46], [4.09, 7.41, 4.59], [1.7, 5.85, 6.81], [7.42, 9.04, 7.9], [1.09, 10.32, 0.67], [3.45, 7.14, 9.13], [5.43, 9.57, 2.76], [1.44, 6.57, 0.53], [8.23, 1.22, 1.16], [5.78, 5.18, 5.28], [6.02, 6.18, 0.68], [6.88, 7.29, 3.31], [5.87, 2.69, 2.77], [1.85, 0.11, 4.75], [5.25, 5.02, 2.97], [0.24, 8.95, 5.04], [10.1, 4.94, 5.02], [3.74, 2.19, 9.34], [3.73, 5.09, 0.18], [9.73, 5.01, 10.87], [4.45, 3.17, 4.89], [1.62, 2.39, 3.44], [2.39, 5.1, 2.46], [3.83, 4.43, 7.33], [8.03, 3.76, 1.73], [8.28, 1.93, 6.62], [10.07, 7.86, 0.77], [7.63, 8.39, 1.15], [10.62, 4.15, 2.29], [1.43, 3.9, 0.12], [1.74, 0.51, 8.62], [3.32, 9.47, 10.24], [0.37, 5.83, 9.13], [2.11, 8.85, 7.19], [9.48, 2.32, 4.07], [10.53, 10.63, 2.98], [5.94, 2.94, 10.84], [3.01, 1.34, 6.77], [0.64, 8.36, 9.7], [7.25, 0.28, 3.91], [1.04, 6.38, 4.18], [1.72, 3.28, 8.09], [8.03, 1.45, 9.18], [6.63, 10.56, 10.45], [6.14, 0.33, 7.15], [9.11, 10.3, 10.37], [10.01, 3.52, 7.76], [4.59, 0.37, 4.52], [7.87, 5.03, 7.2], [6.12, 6.99, 7.09]], "Si": [[5.84, 10.41, 4.07], [9.34, 4.7, 1.54], [6.09, 9.68, 7.1], [2.31, 4.39, 6.9], [2.23, 5.13, 0.77], [5.67, 3.88, 4.11], [2.65, 1.84, 8.27], [7.94, 0.61, 10.63], [8.94, 7.65, 1.88], [4.2, 8.62, 9.23], [0.13, 9.19, 3.42]], "Sn": [[5.75, 4.95, 7.25], [1.29, 10.52, 6.69], [1.99, 8.56, 0.54], [2.74, 7.02, 3.29], [9.82, 1.51, 7.87], [5.73, 7.85, 1.85], [7.76, 1.97, 2.97], [0.13, 3.86, 9.54], [8.25, 7.07, 7.49], [10.26, 7.05, 5.15], [1.34, 7.29, 8.08], [6.05, 7.18, 5.04], [0.21, 10.59, 9.89], [6.01, 4.23, 1.34], [7.56, 8.86, 10.03], [0.17, 1.19, 4.14], [8.78, 3.75, 5.89], [0.92, 4.34, 3.82], [3.21, 1.71, 4.8]]}}, "density": {"method": "The volume that VASP's r²SCAN+rVV10 gave after the learned potential's quench.", "known_error": "It was 4% from the measured density (root mean square) in 45 oxide glasses and dense films.", "g_per_cm3": 4.77}, "thermal_conductivity": {"method": "Calculated by the harmonic theory of Allen and Feldman, in r²SCAN+rVV10 without spin, by our plane-wave PAW DFT code. That relaxed the cell's atoms again at its volume, to 0.003 eV/Å, and found its force constants by perturbation theory, at 500 eV and Γ. They were interpolated to 4×4×4 wavevectors, with the long-ranged forces of the Born charges. A mode's diffusivity sums its couplings to the others by the heat flux, and we gave that sum's delta function a Gaussian's standard deviation of 1.3 meV, which is four spacings of the lower half of the modes. The modes have Bose–Einstein statistics, and the structure is frozen at every temperature. Anharmonicity, the long free paths of sound waves, any electrons' heat and a film's interfaces are left out.", "known_error": "It usually reads low, and it failed its check on films. For about 55 bulk oxide glasses at room temperature, it gave a median 0.8 of the measured value, and 0.65 to 1.1 for eight in ten. About a quarter of those were measured as diffusivities, which we multiplied by our own heat capacities. For 19 oxide and nitride films the median was 0.8 too, but that range was 0.5 to 1.6, and it predicted the changes between one laboratory's films no better than assuming none. In–Zn and In–Ga–Zn oxides read 0.45 to 0.75, and no oxide of Hf or Zr could be checked. Other temperatures are nearly unchecked, and the cold values can be much lower still, as Si₃N₄'s was at 100 K.", "at_300_k_w_per_m_k": 0.671, "along_x_y_and_z_at_300_k_w_per_m_k": [0.659, 0.686, 0.668], "by_temperature_w_per_m_k": {"100 K": 0.361, "150 K": 0.483, "200 K": 0.567, "250 K": 0.627, "300 K": 0.671, "400 K": 0.727, "500 K": 0.76, "600 K": 0.78}}, "dielectric_response": {"method": "Perturbation theory in r²SCAN+rVV10 by our DFT code, on a shifted 2×2×2 mesh, with the ions' part from the harmonic modes at Γ. One soft mode can dominate that part in a cell.", "known_error": "These weren't themselves checked against measurements. In 356 oxide cells both constants were a median 2% above those of a method in VASP, whose static constant erred by about 25% against measured oxides. That one was 1.6 to 1.8 times too high for five of nine films with much La or Zr, and only 0.4 to 0.6 of the four highest measured constants, those of Nb₂O₅, SrTa₂O₆, LaLuO₃ and a bismuth borate.", "electronic_dielectric_constant": 3.3, "static_dielectric_constant": 11.5, "mean_born_charges_e": {"Al": 2.88, "O": -1.88, "Si": 3.41, "Sn": 3.94}}, "run_times": ["r²SCAN+rVV10 relaxation, perturbation theory with a field and Allen–Feldman sums in our DFT code (100 atoms): 949 s on 16 vCPUs (Intel Xeon)."]}